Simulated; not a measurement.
{"material": "amorphous Hf₀.₇Ca₀.₃O₁.₇ on 4H-SiC", "family": "amorphous insulators on GaN and silicon carbide", "design": {"channel": "4H-SiC", "host": "Hf", "guest": "Ca", "share": 0.3, "nitrogen": 0}, "what": "one periodic stack of amorphous Hf₀.₇Ca₀.₃O₁.₇ and 4H-SiC(0001), with two interfaces", "formula": "Ca11Hf25C120H24O73Si120", "method": "Quenched from the melt with the learned potential PET-MAD, and partly relaxed in r²SCAN with the channel's inner planes held. The barriers use this stack's line-up, HSE06 edges for the channel, and dielectric-dependent PBE0 edges for the vibrating glass. The channel is two mirrored halves, whose backs are capped with hydrogen and face each other across a gap.", "check_against_measurements": {"summary": "Barriers for holes were compared with 18 photoemission values from three groups, mostly of simple oxides on GaN. A change of insulator within one group's values was 0.63 eV off, against 1.03 eV for predicting no change, but among the metal oxides alone it was hardly better than predicting no change. Barriers for electrons failed the same check (1.6 eV off, no better than no change), and oxynitrides, the interface's own dipole and the other properties are unchecked.", "properties": {"barrier for holes": {"bar": "missed, with an error in a change of 0.63 eV, where 0.5 was allowed and predicting no change gives 1.03", "least_change_taken_as_resolved": "0.65 eV"}}, "failed": {"barrier for electrons": "an error in a change of 1.63 eV, against a bar of 0.50 and 1.60 for predicting no change"}}, "known_limit": "Against 12 measured cases on GaN and SiC, ten of this method's conduction edges were within about 0.8 eV, as often high as low. MgO's was about 3 eV too low, and that of an oxide of Al and Ti 1.5 eV too high. So a change in the barrier for electrons between insulators was no better than predicting none.", "caveats": ["By our own rule, a cell is partly crystallised if its cations' strongest Bragg peak is over half a perfect crystal's. Glassy ones have 0.15 to 0.4 of it, and some lie between.", "The hybrid's gaps of these glasses can miss those of real films by about 2 eV either way. Silica's is 9.9 eV against a measured 8.9 (Afanas'ev and Stesmans, 2000), and MgO's barriers on GaN are 2.3 eV for holes and 0.1 for electrons, against a measured 1.2 and 2.8 (Supardan and colleagues, 2019)."], "against_photoemission": "This very pair wasn't compared. In the check's HfO₂ on 4H-SiC, the insulator's conduction edge over the channel's valence edge is 0.23 eV above one group's measured value, and the barrier for holes is 0.57 eV above one group's measured value. This design may miss by another amount.", "quench_ps": 13.8, "partly_crystallised": false, "strongest_bragg_peak_of_the_cations": 0.276, "barriers_ev": {"electrons": 0.827, "holes": 2.351}, "r2scan_gap_at_one_k_point_ev": 2.648, "largest_force_left_ev_angstrom": 0.105, "structure_from_learned_potential": {"lattice_angstrom": [[9.228, 5.328, 0.0], [-9.228, 5.328, 0.0], [0.0, 0.0, 46.372]], "sites_fractional": [["Si", 0.9996, 0.5021, 0.59], ["Si", 0.167, 0.8345, 0.5914], ["Si", 0.9962, 0.9978, 0.5924], ["Si", 0.17, 0.3349, 0.5919], ["Si", 0.3316, 0.6645, 0.5912], ["Si", 0.3278, 0.1644, 0.592], ["Si", 0.5027, 0.5055, 0.5913], ["Si", 0.6676, 0.8369, 0.5908], ["Si", 0.4974, 0.0012, 0.5914], ["Si", 0.6646, 0.3298, 0.5902], ["Si", 0.8321, 0.6692, 0.5902], ["Si", 0.8327, 0.166, 0.5911], ["C", 0.167, 0.668, 0.5774], ["C", 0.3319, 0.0006, 0.5777], ["C", 0.1642, 0.1664, 0.578], ["C", 0.3346, 0.501, 0.5774], ["C", 0.4977, 0.8338, 0.5785], ["C", 0.4978, 0.3335, 0.5789], ["C", 0.6672, 0.6694, 0.5769], ["C", 0.833, 0.0012, 0.5771], ["C", 0.665, 0.1649, 0.5771], ["C", 0.8311, 0.4999, 0.5774], ["C", 0.0005, 0.833, 0.5778], ["C", 0.0013, 0.3347, 0.5785], ["Si", 0.1669, 0.6671, 0.5367], ["Si", 0.3329, 0.0001, 0.5369], ["Si", 0.166, 0.1665, 0.5372], ["Si", 0.3335, 0.5001, 0.5368], ["Si", 0.4995, 0.8335, 0.5371], ["Si", 0.4991, 0.3332, 0.5372], ["Si", 0.6668, 0.6672, 0.5365], ["Si", 0.8335, 0.0003, 0.5368], ["Si", 0.6661, 0.1659, 0.5366], ["Si", 0.8328, 0.5, 0.5366], ["Si", 0.0002, 0.8335, 0.5369], ["Si", 0.0004, 0.3333, 0.5371], ["C", 0.1667, 0.5, 0.5232], ["C", 0.3333, 0.8333, 0.5232], ["C", 0.1667, 1.0, 0.5232], ["C", 0.3333, 0.3333, 0.5232], ["C", 0.5, 0.6667, 0.5232], ["C", 0.5, 0.1667, 0.5232], ["C", 0.6667, 0.5, 0.5232], ["C", 0.8333, 0.8333, 0.5232], ["C", 0.6667, 1.0, 0.5232], ["C", 0.8333, 0.3333, 0.5232], ["C", 0.0, 0.6667, 0.5232], ["C", 0.0, 0.1667, 0.5232], ["Si", 0.1667, 0.5, 0.4824], ["Si", 0.3333, 0.8333, 0.4824], ["Si", 0.1667, 1.0, 0.4824], ["Si", 0.3333, 0.3333, 0.4824], ["Si", 0.5, 0.6667, 0.4824], ["Si", 0.5, 0.1667, 0.4824], ["Si", 0.6667, 0.5, 0.4824], ["Si", 0.8333, 0.8333, 0.4824], ["Si", 0.6667, 1.0, 0.4824], ["Si", 0.8333, 0.3333, 0.4824], ["Si", 0.0, 0.6667, 0.4824], ["Si", 0.0, 0.1667, 0.4824], ["C", 0.1667, 0.6667, 0.4688], ["C", 0.3333, 0.0, 0.4688], ["C", 0.1667, 0.1667, 0.4688], ["C", 0.3333, 0.5, 0.4688], ["C", 0.5, 0.8333, 0.4688], ["C", 0.5, 0.3333, 0.4688], ["C", 0.6667, 0.6667, 0.4688], ["C", 0.8333, 0.0, 0.4688], ["C", 0.6667, 0.1667, 0.4688], ["C", 0.8333, 0.5, 0.4688], ["C", 0.0, 0.8333, 0.4688], ["C", 0.0, 0.3333, 0.4688], ["Si", 0.1667, 0.6667, 0.4281], ["Si", 0.3333, 0.0, 0.4281], ["Si", 0.1667, 0.1667, 0.4281], ["Si", 0.3333, 0.5, 0.4281], ["Si", 0.5, 0.8333, 0.4281], ["Si", 0.5, 0.3333, 0.4281], ["Si", 0.6667, 0.6667, 0.4281], ["Si", 0.8333, 0.0, 0.4281], ["Si", 0.6667, 0.1667, 0.4281], ["Si", 0.8333, 0.5, 0.4281], ["Si", 0.0, 0.8333, 0.4281], ["Si", 0.0, 0.3333, 0.4281], ["C", 1.0, 0.5, 0.4146], ["C", 0.1667, 0.8333, 0.4146], ["C", 0.0, 0.0, 0.4146], ["C", 0.1667, 0.3333, 0.4146], ["C", 0.3333, 0.6667, 0.4146], ["C", 0.3333, 0.1667, 0.4146], ["C", 0.5, 0.5, 0.4146], ["C", 0.6667, 0.8333, 0.4146], ["C", 0.5, 1.0, 0.4146], ["C", 0.6667, 0.3333, 0.4146], ["C", 0.8333, 0.6667, 0.4146], ["C", 0.8333, 0.1667, 0.4146], ["Si", 1.0, 0.5, 0.3738], ["Si", 0.1667, 0.8333, 0.3738], ["Si", 0.0, 0.0, 0.3738], ["Si", 0.1667, 0.3333, 0.3738], ["Si", 0.3333, 0.6667, 0.3738], ["Si", 0.3333, 0.1667, 0.3738], ["Si", 0.5, 0.5, 0.3738], ["Si", 0.6667, 0.8333, 0.3738], ["Si", 0.5, 1.0, 0.3738], ["Si", 0.6667, 0.3333, 0.3738], ["Si", 0.8333, 0.6667, 0.3738], ["Si", 0.8333, 0.1667, 0.3738], ["C", 0.1667, 0.6667, 0.3602], ["C", 0.3333, 0.0, 0.3602], ["C", 0.1667, 0.1667, 0.3602], ["C", 0.3333, 0.5, 0.3602], ["C", 0.5, 0.8333, 0.3602], ["C", 0.5, 0.3333, 0.3602], ["C", 0.6667, 0.6667, 0.3602], ["C", 0.8333, 0.0, 0.3602], ["C", 0.6667, 0.1667, 0.3602], ["C", 0.8333, 0.5, 0.3602], ["C", 0.0, 0.8333, 0.3602], ["C", 0.0, 0.3333, 0.3602], ["H", 0.1667, 0.6667, 0.3371], ["H", 0.3333, 0.0, 0.3371], ["H", 0.1667, 0.1667, 0.3371], ["H", 0.3333, 0.5, 0.3371], ["H", 0.5, 0.8333, 0.3371], ["H", 0.5, 0.3333, 0.3371], ["H", 0.6667, 0.6667, 0.3371], ["H", 0.8333, 0.0, 0.3371], ["H", 0.6667, 0.1667, 0.3371], ["H", 0.8333, 0.5, 0.3371], ["H", 0.0, 0.8333, 0.3371], ["H", 0.0, 0.3333, 0.3371], ["Si", 1.0, 0.5, 0.9992], ["Si", 0.1703, 0.8335, 0.9989], ["Si", 0.002, 0.9993, 0.9985], ["Si", 0.1673, 0.3349, 0.9993], ["Si", 0.3357, 0.6678, 0.0012], ["Si", 0.3323, 0.167, 0.9993], ["Si", 0.4983, 0.5024, 0.9994], ["Si", 0.6669, 0.838, 0.0018], ["Si", 0.4995, 0.0025, 0.0022], ["Si", 0.6655, 0.333, 0.9994], ["Si", 0.8337, 0.6679, 0.9986], ["Si", 0.8299, 0.1651, 0.0002], ["C", 0.1671, 0.6665, 0.0132], ["C", 0.3318, 0.0011, 0.0138], ["C", 0.1666, 0.1677, 0.0128], ["C", 0.333, 0.5002, 0.0138], ["C", 0.4995, 0.8354, 0.0147], ["C", 0.4994, 0.3352, 0.0125], ["C", 0.6669, 0.6677, 0.0132], ["C", 0.8363, 0.002, 0.0137], ["C", 0.6663, 0.1683, 0.0144], ["C", 0.8329, 0.5009, 0.0124], ["C", 0.0019, 0.8325, 0.0123], ["C", 0.999, 0.3328, 0.0128], ["Si", 0.1664, 0.6666, 0.0541], ["Si", 0.3325, 0.0001, 0.0544], ["Si", 0.1665, 0.1668, 0.0538], ["Si", 0.3332, 0.4997, 0.0544], ["Si", 0.4998, 0.8336, 0.055], ["Si", 0.4998, 0.3337, 0.0538], ["Si", 0.6669, 0.6665, 0.0541], ["Si", 0.8344, 0.0006, 0.0543], ["Si", 0.6668, 0.1672, 0.0547], ["Si", 0.8333, 0.5003, 0.0537], ["Si", 0.0004, 0.8331, 0.0536], ["Si", 0.9999, 0.3332, 0.0539], ["C", 0.1667, 0.5, 0.0678], ["C", 0.3333, 0.8333, 0.0678], ["C", 0.1667, 1.0, 0.0678], ["C", 0.3333, 0.3333, 0.0678], ["C", 0.5, 0.6667, 0.0678], ["C", 0.5, 0.1667, 0.0678], ["C", 0.6667, 0.5, 0.0678], ["C", 0.8333, 0.8333, 0.0678], ["C", 0.6667, 1.0, 0.0678], ["C", 0.8333, 0.3333, 0.0678], ["C", 0.0, 0.6667, 0.0678], ["C", 0.0, 0.1667, 0.0678], ["Si", 0.1667, 0.5, 0.1086], ["Si", 0.3333, 0.8333, 0.1086], ["Si", 0.1667, 1.0, 0.1086], ["Si", 0.3333, 0.3333, 0.1086], ["Si", 0.5, 0.6667, 0.1086], ["Si", 0.5, 0.1667, 0.1086], ["Si", 0.6667, 0.5, 0.1086], ["Si", 0.8333, 0.8333, 0.1086], ["Si", 0.6667, 1.0, 0.1086], ["Si", 0.8333, 0.3333, 0.1086], ["Si", 0.0, 0.6667, 0.1086], ["Si", 0.0, 0.1667, 0.1086], ["C", 0.1667, 0.6667, 0.1222], ["C", 0.3333, 0.0, 0.1222], ["C", 0.1667, 0.1667, 0.1222], ["C", 0.3333, 0.5, 0.1222], ["C", 0.5, 0.8333, 0.1222], ["C", 0.5, 0.3333, 0.1222], ["C", 0.6667, 0.6667, 0.1222], ["C", 0.8333, 0.0, 0.1222], ["C", 0.6667, 0.1667, 0.1222], ["C", 0.8333, 0.5, 0.1222], ["C", 0.0, 0.8333, 0.1222], ["C", 0.0, 0.3333, 0.1222], ["Si", 0.1667, 0.6667, 0.1629], ["Si", 0.3333, 0.0, 0.1629], ["Si", 0.1667, 0.1667, 0.1629], ["Si", 0.3333, 0.5, 0.1629], ["Si", 0.5, 0.8333, 0.1629], ["Si", 0.5, 0.3333, 0.1629], ["Si", 0.6667, 0.6667, 0.1629], ["Si", 0.8333, 0.0, 0.1629], ["Si", 0.6667, 0.1667, 0.1629], ["Si", 0.8333, 0.5, 0.1629], ["Si", 0.0, 0.8333, 0.1629], ["Si", 0.0, 0.3333, 0.1629], ["C", 1.0, 0.5, 0.1764], ["C", 0.1667, 0.8333, 0.1764], ["C", 0.0, 0.0, 0.1764], ["C", 0.1667, 0.3333, 0.1764], ["C", 0.3333, 0.6667, 0.1764], ["C", 0.3333, 0.1667, 0.1764], ["C", 0.5, 0.5, 0.1764], ["C", 0.6667, 0.8333, 0.1764], ["C", 0.5, 1.0, 0.1764], ["C", 0.6667, 0.3333, 0.1764], ["C", 0.8333, 0.6667, 0.1764], ["C", 0.8333, 0.1667, 0.1764], ["Si", 1.0, 0.5, 0.2172], ["Si", 0.1667, 0.8333, 0.2172], ["Si", 0.0, 0.0, 0.2172], ["Si", 0.1667, 0.3333, 0.2172], ["Si", 0.3333, 0.6667, 0.2172], ["Si", 0.3333, 0.1667, 0.2172], ["Si", 0.5, 0.5, 0.2172], ["Si", 0.6667, 0.8333, 0.2172], ["Si", 0.5, 1.0, 0.2172], ["Si", 0.6667, 0.3333, 0.2172], ["Si", 0.8333, 0.6667, 0.2172], ["Si", 0.8333, 0.1667, 0.2172], ["C", 0.1667, 0.6667, 0.2308], ["C", 0.3333, 0.0, 0.2308], ["C", 0.1667, 0.1667, 0.2308], ["C", 0.3333, 0.5, 0.2308], ["C", 0.5, 0.8333, 0.2308], ["C", 0.5, 0.3333, 0.2308], ["C", 0.6667, 0.6667, 0.2308], ["C", 0.8333, 0.0, 0.2308], ["C", 0.6667, 0.1667, 0.2308], ["C", 0.8333, 0.5, 0.2308], ["C", 0.0, 0.8333, 0.2308], ["C", 0.0, 0.3333, 0.2308], ["H", 0.1667, 0.6667, 0.2539], ["H", 0.3333, 0.0, 0.2539], ["H", 0.1667, 0.1667, 0.2539], ["H", 0.3333, 0.5, 0.2539], ["H", 0.5, 0.8333, 0.2539], ["H", 0.5, 0.3333, 0.2539], ["H", 0.6667, 0.6667, 0.2539], ["H", 0.8333, 0.0, 0.2539], ["H", 0.6667, 0.1667, 0.2539], ["H", 0.8333, 0.5, 0.2539], ["H", 0.0, 0.8333, 0.2539], ["H", 0.0, 0.3333, 0.2539], ["O", 0.3758, 0.062, 0.8434], ["Hf", 0.5196, 0.3271, 0.7062], ["Hf", 0.662, 0.1719, 0.938], ["Hf", 0.3223, 0.502, 0.9341], ["Ca", 0.1132, 0.1483, 0.6576], ["Ca", 0.9711, 0.1363, 0.9345], ["O", 0.0066, 0.9961, 0.9636], ["Ca", 0.5153, 0.7406, 0.7729], ["O", 0.1902, 0.8351, 0.9632], ["O", 0.5104, 0.2681, 0.797], ["O", 0.0971, 0.8133, 0.7368], ["Hf", 0.3253, 0.0175, 0.6579], ["Hf", 0.3551, 0.8387, 0.9385], ["O", 0.0737, 0.516, 0.7907], ["O", 0.1321, 0.5635, 0.8504], ["O", 0.8224, 0.1642, 0.6261], ["O", 0.011, 0.2444, 0.8494], ["O", 0.5782, 0.1997, 0.7374], ["O", 0.1805, 0.8341, 0.6275], ["O", 0.175, 0.3461, 0.9639], ["Hf", 0.1482, 0.677, 0.7583], ["O", 0.494, 0.5174, 0.9637], ["O", 0.6566, 0.9211, 0.7402], ["O", 0.9852, 0.2057, 0.6881], ["O", 0.3298, 0.6983, 0.7454], ["O", 0.1903, 0.3443, 0.6272], ["O", 0.3157, 0.648, 0.627], ["O", 0.5202, 0.1962, 0.9074], ["O", 0.7953, 0.2066, 0.7923], ["O", 0.4952, 0.0127, 0.6275], ["Ca", 0.4658, 0.8107, 0.704], ["O", 0.9873, 0.5973, 0.6789], ["O", 0.8475, 0.2076, 0.7323], ["Ca", 0.6204, 0.8452, 0.8852], ["O", 0.8263, 0.6734, 0.9628], ["O", 0.8199, 0.6619, 0.6263], ["Ca", 0.245, 0.4751, 0.8203], ["O", 0.8226, 0.845, 0.6891], ["O", 0.1914, 0.7951, 0.7962], ["O", 0.346, 0.6736, 0.9656], ["O", 0.6626, 0.8453, 0.9668], ["O", 0.4746, 0.5246, 0.7916], ["O", 0.9913, 0.4987, 0.7354], ["Hf", 0.6707, 0.1349, 0.6545], ["Hf", 0.838, 0.0266, 0.7099], ["Hf", 0.4777, 0.0352, 0.8759], ["O", 0.0013, 0.5009, 0.964], ["O", 0.8263, 0.4155, 0.8401], ["Hf", 0.1708, 0.6663, 0.654], ["O", 0.3084, 0.836, 0.6768], ["O", 0.5102, 0.1662, 0.6766], ["O", 0.2794, 0.9332, 0.9078], ["O", 0.354, 0.3548, 0.912], ["O", 0.2019, 0.0326, 0.6887], ["O", 0.3767, 0.352, 0.6794], ["Ca", 0.7484, 0.4174, 0.7661], ["O", 0.657, 0.4873, 0.7315], ["O", 0.1808, 0.5064, 0.6783], ["Hf", 0.6757, 0.709, 0.9417], ["O", 0.5066, 0.6568, 0.9151], ["Hf", 0.8301, 0.2374, 0.8362], ["Hf", 0.0063, 0.4764, 0.9227], ["O", 0.996, 0.0363, 0.7365], ["Hf", 0.1784, 0.7245, 0.8763], ["Hf", 0.3499, 0.4869, 0.6562], ["Hf", 0.6568, 0.0966, 0.7579], ["Ca", 0.0132, 0.3008, 0.7677], ["Hf", 0.9995, 0.6119, 0.8216], ["O", 0.9872, 0.986, 0.6266], ["O", 0.0634, 0.7708, 0.8501], ["Hf", 0.3734, 0.3156, 0.7756], ["O", 0.3352, 0.3854, 0.8521], ["O", 0.2382, 0.6417, 0.9168], ["Ca", 0.0155, 0.8401, 0.928], ["O", 0.4971, 0.0032, 0.9666], ["O", 0.3132, 0.1469, 0.6272], ["O", 0.1231, 0.3753, 0.9092], ["O", 0.6701, 0.0811, 0.8584], ["O", 0.2551, 0.0717, 0.7743], ["O", 0.798, 0.3261, 0.6765], ["O", 0.9982, 0.5198, 0.6256], ["Hf", 0.1715, 0.0289, 0.7328], ["O", 0.8289, 0.5897, 0.7993], ["O", 0.6602, 0.318, 0.9643], ["Hf", 0.8152, 0.4944, 0.6502], ["Hf", 0.3287, 0.165, 0.9223], ["O", 0.8134, 0.1573, 0.9649], ["Hf", 0.1755, 0.2786, 0.8772], ["Hf", 0.3512, 0.0061, 0.8022], ["O", 0.8341, 0.283, 0.9135], ["Hf", 0.6945, 0.7233, 0.6565], ["O", 0.5108, 0.5263, 0.6267], ["O", 0.6738, 0.3238, 0.6259], ["O", 0.553, 0.9687, 0.9157], ["O", 0.805, 0.847, 0.9128], ["O", 0.6937, 0.538, 0.6756], ["O", 0.3309, 0.1624, 0.964], ["Ca", 0.6161, 0.4604, 0.8261], ["O", 0.4998, 0.9628, 0.7861], ["O", 0.67, 0.001, 0.6831], ["O", 0.6699, 0.8365, 0.6257], ["O", 0.3977, 0.8255, 0.8682], ["Ca", 0.8695, 0.6752, 0.7125], ["O", 0.9986, 0.6366, 0.9044], ["O", 0.3452, 0.2567, 0.7331], ["Hf", 0.9777, 0.3874, 0.6989], ["O", 0.1922, 0.297, 0.788], ["O", 0.1347, 0.0999, 0.9018], ["O", 0.5072, 0.6664, 0.676]]}, "structure_after_r2scan": {"lattice_angstrom": [[9.228, 5.328, 0.0], [-9.228, 5.328, 0.0], [0.0, 0.0, 46.372]], "sites_fractional": [["Si", 0.9993, 0.501, 0.59], ["Si", 0.167, 0.8332, 0.5913], ["Si", 0.9955, 0.9959, 0.5922], ["Si", 0.1695, 0.3331, 0.5916], ["Si", 0.331, 0.663, 0.5911], ["Si", 0.3274, 0.1628, 0.5918], ["Si", 0.5023, 0.5041, 0.5911], ["Si", 0.6673, 0.8355, 0.5908], ["Si", 0.4976, 0.0001, 0.5912], ["Si", 0.6648, 0.3286, 0.5903], ["Si", 0.8315, 0.6671, 0.5902], ["Si", 0.8327, 0.1647, 0.5909], ["C", 0.1667, 0.6668, 0.5774], ["C", 0.332, 0.9995, 0.5776], ["C", 0.1638, 0.1647, 0.5779], ["C", 0.3343, 0.4998, 0.5773], ["C", 0.4974, 0.8325, 0.5785], ["C", 0.4979, 0.3323, 0.579], ["C", 0.6671, 0.6683, 0.5769], ["C", 0.8326, 1.0, 0.577], ["C", 0.6652, 0.164, 0.5771], ["C", 0.8309, 0.4987, 0.5774], ["C", 0.0, 0.8313, 0.5779], ["C", 0.001, 0.3338, 0.5785], ["Si", 0.1668, 0.6669, 0.5367], ["Si", 0.3329, 0.9998, 0.5368], ["Si", 0.1659, 0.1662, 0.5372], ["Si", 0.3335, 0.4998, 0.5368], ["Si", 0.4994, 0.8332, 0.5371], ["Si", 0.4991, 0.3329, 0.5373], ["Si", 0.6668, 0.6671, 0.5365], ["Si", 0.8334, 0.0, 0.5368], ["Si", 0.6661, 0.1657, 0.5366], ["Si", 0.8328, 0.4998, 0.5366], ["Si", 0.0001, 0.833, 0.537], ["Si", 0.0004, 0.3331, 0.5371], ["C", 0.1667, 0.5, 0.5232], ["C", 0.3333, 0.8333, 0.5232], ["C", 0.1667, 1.0, 0.5232], ["C", 0.3333, 0.3333, 0.5232], ["C", 0.5, 0.6667, 0.5232], ["C", 0.5, 0.1667, 0.5232], ["C", 0.6667, 0.5, 0.5232], ["C", 0.8333, 0.8333, 0.5232], ["C", 0.6667, 1.0, 0.5232], ["C", 0.8333, 0.3333, 0.5232], ["C", 0.0, 0.6667, 0.5232], ["C", 0.0, 0.1667, 0.5232], ["Si", 0.1667, 0.5, 0.4824], ["Si", 0.3333, 0.8333, 0.4824], ["Si", 0.1667, 1.0, 0.4824], ["Si", 0.3333, 0.3333, 0.4824], ["Si", 0.5, 0.6667, 0.4824], ["Si", 0.5, 0.1667, 0.4824], ["Si", 0.6667, 0.5, 0.4824], ["Si", 0.8333, 0.8333, 0.4824], ["Si", 0.6667, 1.0, 0.4824], ["Si", 0.8333, 0.3333, 0.4824], ["Si", 0.0, 0.6667, 0.4824], ["Si", 0.0, 0.1667, 0.4824], ["C", 0.1667, 0.6667, 0.4688], ["C", 0.3333, 0.0, 0.4688], ["C", 0.1667, 0.1667, 0.4688], ["C", 0.3333, 0.5, 0.4688], ["C", 0.5, 0.8333, 0.4688], ["C", 0.5, 0.3333, 0.4688], ["C", 0.6667, 0.6667, 0.4688], ["C", 0.8333, 0.0, 0.4688], ["C", 0.6667, 0.1667, 0.4688], ["C", 0.8333, 0.5, 0.4688], ["C", 0.0, 0.8333, 0.4688], ["C", 0.0, 0.3333, 0.4688], ["Si", 0.1667, 0.6667, 0.4281], ["Si", 0.3333, 0.0, 0.4281], ["Si", 0.1667, 0.1667, 0.4281], ["Si", 0.3333, 0.5, 0.4281], ["Si", 0.5, 0.8333, 0.4281], ["Si", 0.5, 0.3333, 0.4281], ["Si", 0.6667, 0.6667, 0.4281], ["Si", 0.8333, 0.0, 0.4281], ["Si", 0.6667, 0.1667, 0.4281], ["Si", 0.8333, 0.5, 0.4281], ["Si", 0.0, 0.8333, 0.4281], ["Si", 0.0, 0.3333, 0.4281], ["C", 1.0, 0.5, 0.4146], ["C", 0.1667, 0.8333, 0.4146], ["C", 0.0, 0.0, 0.4146], ["C", 0.1667, 0.3333, 0.4146], ["C", 0.3333, 0.6667, 0.4146], ["C", 0.3333, 0.1667, 0.4146], ["C", 0.5, 0.5, 0.4146], ["C", 0.6667, 0.8333, 0.4146], ["C", 0.5, 1.0, 0.4146], ["C", 0.6667, 0.3333, 0.4146], ["C", 0.8333, 0.6667, 0.4146], ["C", 0.8333, 0.1667, 0.4146], ["Si", 1.0, 0.5, 0.3738], ["Si", 0.1667, 0.8333, 0.3738], ["Si", 0.0, 0.0, 0.3738], ["Si", 0.1667, 0.3333, 0.3738], ["Si", 0.3333, 0.6667, 0.3738], ["Si", 0.3333, 0.1667, 0.3738], ["Si", 0.5, 0.5, 0.3738], ["Si", 0.6667, 0.8333, 0.3738], ["Si", 0.5, 1.0, 0.3738], ["Si", 0.6667, 0.3333, 0.3738], ["Si", 0.8333, 0.6667, 0.3738], ["Si", 0.8333, 0.1667, 0.3738], ["C", 0.1667, 0.6667, 0.3602], ["C", 0.3333, 0.0, 0.3602], ["C", 0.1667, 0.1667, 0.3602], ["C", 0.3333, 0.5, 0.3602], ["C", 0.5, 0.8333, 0.3602], ["C", 0.5, 0.3333, 0.3602], ["C", 0.6667, 0.6667, 0.3602], ["C", 0.8333, 0.0, 0.3602], ["C", 0.6667, 0.1667, 0.3602], ["C", 0.8333, 0.5, 0.3602], ["C", 0.0, 0.8333, 0.3602], ["C", 0.0, 0.3333, 0.3602], ["H", 0.1667, 0.6667, 0.3371], ["H", 0.3333, 0.0, 0.3371], ["H", 0.1667, 0.1667, 0.3371], ["H", 0.3333, 0.5, 0.3371], ["H", 0.5, 0.8333, 0.3371], ["H", 0.5, 0.3333, 0.3371], ["H", 0.6667, 0.6667, 0.3371], ["H", 0.8333, 0.0, 0.3371], ["H", 0.6667, 0.1667, 0.3371], ["H", 0.8333, 0.5, 0.3371], ["H", 0.0, 0.8333, 0.3371], ["H", 0.0, 0.3333, 0.3371], ["Si", 0.0007, 0.4994, 0.9992], ["Si", 0.1712, 0.8332, 0.9991], ["Si", 0.0024, 0.999, 0.9986], ["Si", 0.1683, 0.3348, 0.9994], ["Si", 0.3364, 0.6673, 0.0013], ["Si", 0.3329, 0.1665, 0.9994], ["Si", 0.4992, 0.5017, 0.9996], ["Si", 0.6678, 0.8373, 0.0017], ["Si", 0.5005, 0.0023, 0.0022], ["Si", 0.6663, 0.3323, 0.9994], ["Si", 0.8347, 0.6672, 0.9988], ["Si", 0.831, 0.1643, 0.0005], ["C", 0.1676, 0.6658, 0.0131], ["C", 0.3329, 0.001, 0.0137], ["C", 0.1674, 0.1674, 0.0128], ["C", 0.3338, 0.5, 0.0138], ["C", 0.5003, 0.8351, 0.0146], ["C", 0.5002, 0.3345, 0.0124], ["C", 0.6677, 0.6674, 0.0132], ["C", 0.8367, 0.0011, 0.0137], ["C", 0.6673, 0.1679, 0.0143], ["C", 0.8337, 0.5002, 0.0123], ["C", 0.0027, 0.8323, 0.0123], ["C", 0.9999, 0.3326, 0.0128], ["Si", 0.1664, 0.6664, 0.0541], ["Si", 0.3326, 0.0001, 0.0543], ["Si", 0.1666, 0.1667, 0.0538], ["Si", 0.3332, 0.4996, 0.0544], ["Si", 0.5, 0.8335, 0.0549], ["Si", 0.4999, 0.3335, 0.0538], ["Si", 0.6669, 0.6664, 0.0541], ["Si", 0.8344, 0.0003, 0.0543], ["Si", 0.6669, 0.1671, 0.0546], ["Si", 0.8333, 0.5, 0.0537], ["Si", 0.0006, 0.833, 0.0536], ["Si", 0.0, 0.3331, 0.0539], ["C", 0.1667, 0.5, 0.0678], ["C", 0.3333, 0.8333, 0.0678], ["C", 0.1667, 1.0, 0.0678], ["C", 0.3333, 0.3333, 0.0678], ["C", 0.5, 0.6667, 0.0678], ["C", 0.5, 0.1667, 0.0678], ["C", 0.6667, 0.5, 0.0678], ["C", 0.8333, 0.8333, 0.0678], ["C", 0.6667, 1.0, 0.0678], ["C", 0.8333, 0.3333, 0.0678], ["C", 0.0, 0.6667, 0.0678], ["C", 0.0, 0.1667, 0.0678], ["Si", 0.1667, 0.5, 0.1086], ["Si", 0.3333, 0.8333, 0.1086], ["Si", 0.1667, 1.0, 0.1086], ["Si", 0.3333, 0.3333, 0.1086], ["Si", 0.5, 0.6667, 0.1086], ["Si", 0.5, 0.1667, 0.1086], ["Si", 0.6667, 0.5, 0.1086], ["Si", 0.8333, 0.8333, 0.1086], ["Si", 0.6667, 1.0, 0.1086], ["Si", 0.8333, 0.3333, 0.1086], ["Si", 0.0, 0.6667, 0.1086], ["Si", 0.0, 0.1667, 0.1086], ["C", 0.1667, 0.6667, 0.1222], ["C", 0.3333, 0.0, 0.1222], ["C", 0.1667, 0.1667, 0.1222], ["C", 0.3333, 0.5, 0.1222], ["C", 0.5, 0.8333, 0.1222], ["C", 0.5, 0.3333, 0.1222], ["C", 0.6667, 0.6667, 0.1222], ["C", 0.8333, 0.0, 0.1222], ["C", 0.6667, 0.1667, 0.1222], ["C", 0.8333, 0.5, 0.1222], ["C", 0.0, 0.8333, 0.1222], ["C", 0.0, 0.3333, 0.1222], ["Si", 0.1667, 0.6667, 0.1629], ["Si", 0.3333, 0.0, 0.1629], ["Si", 0.1667, 0.1667, 0.1629], ["Si", 0.3333, 0.5, 0.1629], ["Si", 0.5, 0.8333, 0.1629], ["Si", 0.5, 0.3333, 0.1629], ["Si", 0.6667, 0.6667, 0.1629], ["Si", 0.8333, 0.0, 0.1629], ["Si", 0.6667, 0.1667, 0.1629], ["Si", 0.8333, 0.5, 0.1629], ["Si", 0.0, 0.8333, 0.1629], ["Si", 0.0, 0.3333, 0.1629], ["C", 1.0, 0.5, 0.1764], ["C", 0.1667, 0.8333, 0.1764], ["C", 0.0, 0.0, 0.1764], ["C", 0.1667, 0.3333, 0.1764], ["C", 0.3333, 0.6667, 0.1764], ["C", 0.3333, 0.1667, 0.1764], ["C", 0.5, 0.5, 0.1764], ["C", 0.6667, 0.8333, 0.1764], ["C", 0.5, 1.0, 0.1764], ["C", 0.6667, 0.3333, 0.1764], ["C", 0.8333, 0.6667, 0.1764], ["C", 0.8333, 0.1667, 0.1764], ["Si", 1.0, 0.5, 0.2172], ["Si", 0.1667, 0.8333, 0.2172], ["Si", 0.0, 0.0, 0.2172], ["Si", 0.1667, 0.3333, 0.2172], ["Si", 0.3333, 0.6667, 0.2172], ["Si", 0.3333, 0.1667, 0.2172], ["Si", 0.5, 0.5, 0.2172], ["Si", 0.6667, 0.8333, 0.2172], ["Si", 0.5, 1.0, 0.2172], ["Si", 0.6667, 0.3333, 0.2172], ["Si", 0.8333, 0.6667, 0.2172], ["Si", 0.8333, 0.1667, 0.2172], ["C", 0.1667, 0.6667, 0.2308], ["C", 0.3333, 0.0, 0.2308], ["C", 0.1667, 0.1667, 0.2308], ["C", 0.3333, 0.5, 0.2308], ["C", 0.5, 0.8333, 0.2308], ["C", 0.5, 0.3333, 0.2308], ["C", 0.6667, 0.6667, 0.2308], ["C", 0.8333, 0.0, 0.2308], ["C", 0.6667, 0.1667, 0.2308], ["C", 0.8333, 0.5, 0.2308], ["C", 0.0, 0.8333, 0.2308], ["C", 0.0, 0.3333, 0.2308], ["H", 0.1667, 0.6667, 0.2539], ["H", 0.3333, 0.0, 0.2539], ["H", 0.1667, 0.1667, 0.2539], ["H", 0.3333, 0.5, 0.2539], ["H", 0.5, 0.8333, 0.2539], ["H", 0.5, 0.3333, 0.2539], ["H", 0.6667, 0.6667, 0.2539], ["H", 0.8333, 0.0, 0.2539], ["H", 0.6667, 0.1667, 0.2539], ["H", 0.8333, 0.5, 0.2539], ["H", 0.0, 0.8333, 0.2539], ["H", 0.0, 0.3333, 0.2539], ["O", 0.3877, 0.0641, 0.8429], ["Hf", 0.5239, 0.3295, 0.705], ["Hf", 0.6673, 0.1717, 0.9383], ["Hf", 0.3267, 0.5025, 0.9344], ["Ca", 0.1146, 0.1441, 0.6567], ["Ca", 0.9807, 0.1448, 0.9354], ["O", 0.0064, 0.9963, 0.9637], ["Ca", 0.52, 0.7435, 0.7732], ["O", 0.1922, 0.8341, 0.9634], ["O", 0.5042, 0.2719, 0.7971], ["O", 0.1, 0.809, 0.7365], ["Hf", 0.3279, 0.0157, 0.6574], ["Hf", 0.358, 0.8392, 0.9391], ["O", 0.0726, 0.5189, 0.7914], ["O", 0.1426, 0.5692, 0.8504], ["O", 0.8237, 0.162, 0.626], ["O", 0.0271, 0.2484, 0.8488], ["O", 0.5821, 0.2006, 0.7376], ["O", 0.1815, 0.8326, 0.6274], ["O", 0.1761, 0.3456, 0.9639], ["Hf", 0.1535, 0.6771, 0.7584], ["O", 0.4955, 0.5163, 0.9639], ["O", 0.6599, 0.9191, 0.7399], ["O", 0.9899, 0.2008, 0.6881], ["O", 0.3365, 0.7021, 0.746], ["O", 0.1896, 0.3408, 0.6268], ["O", 0.3141, 0.6453, 0.6268], ["O", 0.5261, 0.1962, 0.9073], ["O", 0.7978, 0.2069, 0.7921], ["O", 0.4962, 0.0119, 0.6273], ["Ca", 0.4674, 0.8071, 0.7036], ["O", 0.9872, 0.5953, 0.679], ["O", 0.8504, 0.2035, 0.7316], ["Ca", 0.628, 0.8457, 0.886], ["O", 0.8288, 0.6721, 0.9631], ["O", 0.8175, 0.6565, 0.6263], ["Ca", 0.2418, 0.4688, 0.8201], ["O", 0.821, 0.8389, 0.6882], ["O", 0.194, 0.7984, 0.7961], ["O", 0.3484, 0.6733, 0.9657], ["O", 0.6641, 0.8426, 0.9666], ["O", 0.4673, 0.522, 0.7916], ["O", 0.0124, 0.4946, 0.735], ["Hf", 0.6723, 0.1323, 0.654], ["Hf", 0.8388, 0.0206, 0.7092], ["Hf", 0.4879, 0.0364, 0.8757], ["O", 0.0035, 0.4994, 0.9638], ["O", 0.8446, 0.4084, 0.8421], ["Hf", 0.1707, 0.6654, 0.6539], ["O", 0.3114, 0.8345, 0.6765], ["O", 0.5119, 0.165, 0.6765], ["O", 0.2849, 0.9337, 0.9079], ["O", 0.3605, 0.3543, 0.912], ["O", 0.2016, 0.028, 0.6879], ["O", 0.3768, 0.3493, 0.6787], ["Ca", 0.7249, 0.4095, 0.7704], ["O", 0.6562, 0.4849, 0.7325], ["O", 0.1819, 0.5036, 0.6776], ["Hf", 0.6775, 0.7049, 0.9422], ["O", 0.5099, 0.6542, 0.9149], ["Hf", 0.8403, 0.2314, 0.836], ["Hf", 0.012, 0.4782, 0.9226], ["O", 0.9919, 0.0193, 0.7354], ["Hf", 0.1853, 0.7281, 0.8764], ["Hf", 0.3484, 0.4838, 0.6557], ["Hf", 0.6631, 0.0974, 0.757], ["Ca", 0.0138, 0.3119, 0.7667], ["Hf", 0.9972, 0.6088, 0.8228], ["O", 0.9854, 0.9822, 0.6263], ["O", 0.0693, 0.7731, 0.8504], ["Hf", 0.3662, 0.3113, 0.7739], ["O", 0.3496, 0.3901, 0.8517], ["O", 0.2424, 0.6422, 0.9169], ["Ca", 0.018, 0.8399, 0.9287], ["O", 0.4993, 0.0035, 0.9666], ["O", 0.3125, 0.1441, 0.6271], ["O", 0.1299, 0.3761, 0.9084], ["O", 0.6802, 0.0773, 0.8586], ["O", 0.257, 0.0724, 0.7734], ["O", 0.8014, 0.3224, 0.6762], ["O", 0.9978, 0.5189, 0.6256], ["Hf", 0.1722, 0.0236, 0.7317], ["O", 0.8156, 0.5804, 0.8042], ["O", 0.6618, 0.3168, 0.9642], ["Hf", 0.8159, 0.4909, 0.6503], ["Hf", 0.335, 0.1641, 0.9224], ["O", 0.8157, 0.1555, 0.9651], ["Hf", 0.1878, 0.2808, 0.8774], ["Hf", 0.3541, 0.0071, 0.8016], ["O", 0.8416, 0.2827, 0.9141], ["Hf", 0.6918, 0.7173, 0.6556], ["O", 0.5108, 0.5252, 0.6265], ["O", 0.6757, 0.3216, 0.6259], ["O", 0.558, 0.9686, 0.9159], ["O", 0.8069, 0.8396, 0.9128], ["O", 0.6902, 0.5296, 0.6761], ["O", 0.3316, 0.1614, 0.9639], ["Ca", 0.5803, 0.455, 0.8283], ["O", 0.5039, 0.9665, 0.7856], ["O", 0.6711, 0.9981, 0.6828], ["O", 0.6688, 0.8342, 0.6257], ["O", 0.4054, 0.827, 0.8683], ["Ca", 0.8681, 0.6737, 0.7124], ["O", 0.0028, 0.6373, 0.9045], ["O", 0.3462, 0.2546, 0.7317], ["Hf", 0.9821, 0.3823, 0.6982], ["O", 0.1868, 0.2946, 0.7866], ["O", 0.1417, 0.1005, 0.9013], ["O", 0.5066, 0.662, 0.6756]]}, "definitions": "The barrier for holes is the channel's valence edge less the insulator's, and that for electrons is the insulator's conduction edge less the channel's. By our own rule, the glass's valence edge passes over one filled level for every 20 anions, which in oxides usually puts it 0.2 to 0.7 eV under the highest, and with nitrogen can put it further. Its conduction edge passes over up to as many empty levels that are spread over fewer than ten atoms.", "run_times": ["r²SCAN and HSE06 on the channel's crystal (8 atoms): 8 s on 16 vCPUs (Intel Xeon).", "melt, quench and vibrations of the glass with PET-MAD, 6 runs (100 atoms): 1,491 to 6,026 s each on 4 vCPUs (AMD EPYC).", "r²SCAN relaxation of the glass in the DFT code, 6 runs (100 atoms): 121 to 696 s each on 16 vCPUs (AMD EPYC).", "levels of the glass in the DFT code, once with HSE06 and twice with dielectric-dependent PBE0, 6 runs (100 atoms): 595 to 1,280 s each on 16 vCPUs (AMD EPYC, Intel Xeon).", "melt and quench of the insulator on the channel with PET-MAD, 10 runs (277 atoms): 657 to 1,411 s each on 16 vCPUs (AMD EPYC, Intel Xeon).", "r²SCAN relaxation of the stack in the DFT code, 10 runs (373 atoms): 231 to 548 s each on 16 vCPUs (AMD EPYC, Intel Xeon)."]}